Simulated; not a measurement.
{"series": "dissociative adsorption, as the site's atoms change (reaction: SbH₃(g) → SbH₂* + H*; crystal: Si; face: (001)-2×1; cover of the other sites: none; site: neighbouring atoms of two dimers in one row)", "what_changes": "the site's atoms", "about": "These values are gathered from the members' own records, and the series may have further members that aren't given here. A pair of members is compared in the methods that have both. The methods disagree on it if two put it in opposite orders, each by more than any stated margin, and it's otherwise too close to tell if one is within that margin. Signs are counted likewise. A percentage is null where the mean size is within the margin. Agreement between methods doesn't show that they're right.", "quantities": [{"quantity": "the reaction energy, in eV", "methods_and_checks": ["Plane-wave PAW DFT on slabs in the DFT code, with no zero-point terms. A learned potential proposed the structures, r²SCAN+rVV10 converged them, and any other method is a single point on those. This sort of step missed our check against measurements. Against 3 measured activation energies of hydrides' and HCl's sticking on Si(001) and Ge(001), with zero-point terms added and the lowest of our mechanisms for each, r²SCAN+rVV10 was off by 0.33 eV on average (98% of their mean size), and too low in each. On the same structures the error was 0.26 eV (77%) in HSE06-D3(BJ), 0.21 eV (62%) in rev-vdW-DF2, 0.19 eV (57%) in RPBE. An apparent activation energy of sticking is only a rough measure of the saddle's energy from the gas. RPBE has no dispersion term, so can put a state that dispersion binds, as it does a large adsorbed molecule, far too high. The methods' agreement is therefore also counted without it."], "members": [{"member": "at neighbouring atoms of two dimers in one row (bare Ge and bare Ge)", "r²SCAN+rVV10": -1.94, "HSE06-D3(BJ)": -2.01, "rev-vdW-DF2": -1.45, "RPBE": -0.99}, {"member": "at neighbouring atoms of two dimers in one row (bare Si and bare Ge)", "note": "Its own record lists a doubt.", "r²SCAN+rVV10": -2.24, "HSE06-D3(BJ)": -2.3, "rev-vdW-DF2": -1.77, "RPBE": -1.32}, {"member": "at neighbouring atoms of two dimers in one row (bare Si and bare Si)", "note": "Its own record lists a doubt.", "r²SCAN+rVV10": -2.53, "HSE06-D3(BJ)": -2.61, "rev-vdW-DF2": -2.11, "RPBE": -1.67}], "agreement": {"margin": 0.03, "all methods but RPBE": {"on_each_member's_sign": {"agree": 3, "disagree": 0}, "on_each_pair's_order": {"agree": 3, "disagree": 0}}, "all methods": {"on_each_member's_sign": {"agree": 3, "disagree": 0}, "on_each_pair's_order": {"agree": 3, "disagree": 0}}, "HSE06-D3(BJ) against r²SCAN+rVV10": {"on_each_member's_sign": {"agree": 3, "disagree": 0}, "on_each_pair's_order": {"agree": 3, "disagree": 0}, "mean_difference": -0.07, "mean_absolute_difference_as_percent_of_the_mean_size": 3.1, "mean_absolute_difference_in_changes_between_members_as_percent_of_their_mean_size": 3.4}, "rev-vdW-DF2 against r²SCAN+rVV10": {"on_each_member's_sign": {"agree": 3, "disagree": 0}, "on_each_pair's_order": {"agree": 3, "disagree": 0}, "mean_difference": 0.46, "mean_absolute_difference_as_percent_of_the_mean_size": 20.6, "mean_absolute_difference_in_changes_between_members_as_percent_of_their_mean_size": 11.9}, "RPBE against r²SCAN+rVV10": {"on_each_member's_sign": {"agree": 3, "disagree": 0}, "on_each_pair's_order": {"agree": 3, "disagree": 0}, "mean_difference": 0.91, "mean_absolute_difference_as_percent_of_the_mean_size": 40.7, "mean_absolute_difference_in_changes_between_members_as_percent_of_their_mean_size": 15.3}}}, {"quantity": "the adsorption energy, in eV", "methods_and_checks": ["Plane-wave PAW DFT on slabs in the DFT code, with no zero-point terms. A learned potential proposed the structures, r²SCAN+rVV10 converged them, and any other method is a single point on those. This sort of step missed our check against measurements. Against 3 measured activation energies of hydrides' and HCl's sticking on Si(001) and Ge(001), with zero-point terms added and the lowest of our mechanisms for each, r²SCAN+rVV10 was off by 0.33 eV on average (98% of their mean size), and too low in each. On the same structures the error was 0.26 eV (77%) in HSE06-D3(BJ), 0.21 eV (62%) in rev-vdW-DF2, 0.19 eV (57%) in RPBE. An apparent activation energy of sticking is only a rough measure of the saddle's energy from the gas. RPBE has no dispersion term, so can put a state that dispersion binds, as it does a large adsorbed molecule, far too high. The methods' agreement is therefore also counted without it."], "members": [{"member": "at neighbouring atoms of two dimers in one row (bare Si and bare Ge)", "note": "Its own record lists a doubt.", "r²SCAN+rVV10": -1.02, "HSE06-D3(BJ)": -1.24, "rev-vdW-DF2": -0.85, "RPBE": -0.4}, {"member": "at neighbouring atoms of two dimers in one row (bare Si and bare Si)", "note": "Its own record lists a doubt.", "r²SCAN+rVV10": -0.97, "HSE06-D3(BJ)": -1.22, "rev-vdW-DF2": -0.82, "RPBE": -0.36}], "agreement": {"margin": 0.03, "all methods but RPBE": {"on_each_member's_sign": {"agree": 2, "disagree": 0}, "on_each_pair's_order": {"agree": 0, "disagree": 0, "too_close_to_tell": 1}}, "all methods": {"on_each_member's_sign": {"agree": 2, "disagree": 0}, "on_each_pair's_order": {"agree": 0, "disagree": 0, "too_close_to_tell": 1}}, "HSE06-D3(BJ) against r²SCAN+rVV10": {"on_each_member's_sign": {"agree": 2, "disagree": 0}, "on_each_pair's_order": {"agree": 0, "disagree": 0, "too_close_to_tell": 1}, "mean_difference": -0.235, "mean_absolute_difference_as_percent_of_the_mean_size": 23.6, "mean_absolute_difference_in_changes_between_members_as_percent_of_their_mean_size": 60.0}, "rev-vdW-DF2 against r²SCAN+rVV10": {"on_each_member's_sign": {"agree": 2, "disagree": 0}, "on_each_pair's_order": {"agree": 0, "disagree": 0, "too_close_to_tell": 1}, "mean_difference": 0.16, "mean_absolute_difference_as_percent_of_the_mean_size": 16.1, "mean_absolute_difference_in_changes_between_members_as_percent_of_their_mean_size": 40.0}, "RPBE against r²SCAN+rVV10": {"on_each_member's_sign": {"agree": 2, "disagree": 0}, "on_each_pair's_order": {"agree": 1, "disagree": 0}, "mean_difference": 0.615, "mean_absolute_difference_as_percent_of_the_mean_size": 61.8, "mean_absolute_difference_in_changes_between_members_as_percent_of_their_mean_size": 20.0}}}]}